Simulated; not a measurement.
{"title": "A matched pair for the selective deposition of Ru: Ru(EtCp)₂, with SiMe₃(NMe₂) as the inhibitor, on Ru(0001) and on Al₂O₃", "precursor": "Ru(EtCp)₂ [bis(ethylcyclopentadienyl)ruthenium]", "inhibitor": "SiMe₃(NMe₂) [(dimethylamino)trimethylsilane]", "co-reactant": "H₂ [hydrogen]", "series": ["Selective deposition: each precursor, after SiMe₃(NMe₂) [(dimethylamino)trimethylsilane], on two surfaces. The first is bare Ru(0001), and the second is amorphous Al₂O₃ with 7.2 OH per nm²", "Selective deposition: Ru(EtCp)₂ [bis(ethylcyclopentadienyl)ruthenium], after each inhibitor, on two surfaces. The first is bare Ru(0001), and the second is amorphous Al₂O₃ with 7.2 OH per nm²", "Selective deposition: Ru(EtCp)₂ [bis(ethylcyclopentadienyl)ruthenium], after SiMe₃(NMe₂) [(dimethylamino)trimethylsilane], on two surfaces. The first is bare Ru(0001), and the second is each member in turn"], "method": "Plane-wave PAW DFT, on periodic slabs. Learned potentials quenched any glass and proposed the poses and paths, and r²SCAN+rVV10 refined the lowest, so it gives the structures, bond lengths and charges. The other functionals' energies are single points on those structures, with hybrids only where the slab has a gap. A lower pose or path may exist, and only a few sorts of first reaction were searched. On a layer those were up to three sorts at what is left of the surface, and one attack on the inhibitor.", "known_errors": "Such calculations failed our test of whether they predict a measured selectivity. A kinetic rule, which we fixed beforehand, turned their energies into a call of growth on one surface, on the other, or with no selectivity. It was right for 22 of 50 published cases (44%), where always saying “no selectivity” is right for 25. Of the 25 selective cases it got 6 and had 3 backwards, and it called 9 of the other 25 selective. Where all the functionals agreed it was right for 19 of 38. On 24 further cases it got 11, as does that same guess. This tests the slabs, the energies and that rule together, and says nothing of any one energy's accuracy. The simpler comparisons of rates that are given here weren't tested themselves, and neither they nor the methods' agreement should be read as a forecast of whether or where a film grows. Each surface is one small, ideal patch, which is taken to stay as it is. A rate is that of the most reactive site that was found, however scarce, so a face with few such sites can seem as reactive as one with many. Steps, grain boundaries, dirt, later reactions, the precursor's decomposition in the gas and the growth of nuclei are left out, so a ratio of first steps' rates isn't a film's selectivity. This method's transition states missed our check against measurements: r²SCAN+rVV10 put 18 of 19, mostly of small molecules on silicon and metals, lower against the gas than experiments do, and was off by 0.38 eV on average (76% of their mean size, or 3.7 decades in a rate at 250 °C), and rev-vdW-DF2 by 0.30 eV (59%). A second check judged r²SCAN+rVV10's mean errors by pass marks that we fixed beforehand. Its measurements are mostly of small molecules, and its desorptions mostly of weakly bound ones, near 200 K. The 55 free-energy barriers to desorption from metals were 22% off, mostly too high, which passes, but is no better than guessing one value for all (rev-vdW-DF2 was 30% off, mostly too low, and misses). Without Au and Ag r²SCAN+rVV10's error is 32%, which would miss. The 31 on bare oxides and graphite were 18% off, which passes (rev-vdW-DF2 was 29% off, and misses). The 20 prefactors of desorption were 1.5 decades off, mostly too high, which only just passes, but is no better than guessing one value for all. The 16 free-energy barriers to a first reaction on metals were 26% off, mostly too low, which misses (rev-vdW-DF2 was 26% off, mostly too low, and misses). The 14 free-energy barriers to a layer's decomposition on metals were 51% off, mostly too high, which misses, and is no better than guessing one value for all (rev-vdW-DF2 was 50% off, and misses). The worst was four times too high, in a perfect layer that left its fragments no free site, and 3 more layers gave no value. The 10 chances that a precursor reacts at a collision were 4.2 decades off, too high in 8, which misses, and is no better than guessing one value for all (rev-vdW-DF2 was 4.0 decades off, too high in 8, and misses). About half of those references are our estimates from the dose that saturates a face, whereas the calculation is for its best site. The 12 chances that H₂ or CH₄ reacts at a collision with a metal were 1.6 decades off, too high in 12, which passes (rev-vdW-DF2 was 1.0 decades off, too high in 10, and passes). The 43 full layers' densities were 27% off, which misses. On metals the outcome was right for 42 of 43 molecules that react on heating, and 18 of 27 that leave whole, which misses. Another 5 of its slowest cases hadn't ended. No rate was checked for a precursor of Mo, Ru or Hf, on a native oxide, or for any precursor on a layer. The Al₂O₃ slab isn't in its lowest form. The values here count from the slab as it was prepared, unless they say otherwise.", "definitions": "Energies are electronic ones, in eV, with no zero-point term. A binding energy, a top and a reaction energy count from the surface and the molecule apart, and are negative where they lie lower. A reaction's top is its highest saddle, or what stands in for one, and its products may lie higher still. Its barrier is that top above the whole molecule's bound state, as it's given. No barrier was searched between that state and the gas or a path's start, so the desorption barrier is taken as the binding's size. A reaction's values are those of the site where its path was followed, and its product may lie lower at another. A table of the fastest reaction's rates takes each method's own fastest at each temperature. But on a layer each reaction's way in from the gas was followed too, and gives the top where it's the harder step. A layer's loss counts from the intact layer, with any co-reactant apart. It's that of one of the better-held molecules, so a weaker one may go sooner, and the last ones later. A method that has no value for it is given r²SCAN+rVV10's in the fates. Those and the uptakes are a freshly dosed layer's, before any co-reactant. A star marks what is bound to the surface, and ·H a molecule or ligand that has taken up a hydrogen.", "rates": {"about": "Rates are by transition-state theory, from each named method's energies on r²SCAN+rVV10's structures, with a value for each temperature. The spread is the range of the methods' logarithms. rev-vdW-DF2 and optB88-vdW are close kin, so their agreement shows little. Gases are ideal, with their translation, rigid rotation, symmetry number and spin. Calculated vibrations are r²SCAN+rVV10's harmonic ones, of the whole molecule and of the surface's light atoms that it engages. A small imaginary one counts as real, and any under 50 cm⁻¹ is raised to that. Estimated vibrations come from a rule of ours, which turns a gas's rigid motions into soft vibrations and is fitted to calculated ones, so their prefactors are only typical ones. On 919 calculated states, most of them outside that fit, it misses the free energy's thermal part by 12% on average (about 13-fold in a rate at 280 °C), and by far more with bulky ligands, so it's shifted to match a like calculated state where there is one. For a bulky precursor that is bonded or reacting on an insulator's layer, that shift instead comes from fits of ours to how tightly its structure is held, made on about 4,000 calculated states. With each face left out in turn, they miss those states' thermal part by 5% on average (about threefold in a rate at 250 °C). They're less sure in the most crowded states, and at a top that is no saddle. On a conductor's layer the same fits are used, and are less sure, since they were made on insulators. They're corrected there by half of their mean miss on the clean face, for that precursor or else for others. Every site is taken to cover 0.2 nm², to match the calculated one, to ignore its neighbours and to trap each molecule that strikes it while it's empty. Desorption follows from that by detailed balance. “At once” marks a constant over kT/h, about 10¹³ s⁻¹, where this theory fails and no spread is given. A reaction's rate is how fast an unreacted site is converted for good, if that were its only reaction. A product can fall back until its by-product leaves, or until a further step uses it up, which is assumed to take a second. Only the time that a site spends unreacted is counted, so a rate can exceed that step's. A layer's group that leaves as a molecule counts as lost only once it's in the gas. An H atom that splits off an arriving molecule on a metal is assumed not to return. The rate includes the wait for a molecule, so it can't exceed the collisions, and methods that all reach that limit may still differ on the barrier. Tunnelling, other conformers and a weakly bound molecule's free gliding are left out, so the spread isn't the whole error. These are single steps on an ideal face, and not rates of growth.", "celsius": [150, 250, 350], "pressures_Pa": {"precursor": 10, "inhibitor": 100, "co-reactant": 100}}, "surfaces": {"Ru(0001)": {"is": "bare Ru(0001)", "work_function_eV": {"r²SCAN+rVV10": 5.15}}, "Al₂O₃": {"is": "amorphous Al₂O₃ with 7.2 OH per nm²", "note": "This is one patch of 1.1 nm² of one glass, whose sites differ from each other and from other patches'.", "slab's_band_edges_from_the_vacuum_eV": {"r²SCAN+rVV10": {"highest_filled": -6.72, "lowest_empty": -2.14}, "HSE06-D3(BJ)": {"highest_filled": -7.6, "lowest_empty": -1.92}}}}, "precursor_on_the_clean_surfaces": {"Ru(0001)": {"cell": "1.01 nm², 64 atoms before the gas, 3×3 k-points and 510 eV", "doubts": ["Some of these results are doubtful; see the notes after them."], "whole_molecule": {"held_by": "3 bonds between its Ru and the face's Ru and 5 bonds between its C and the face's Ru", "shortest_distances_Å": {"its Ru to the face's Ru": 2.56, "its C to the face's Ru": 2.14}, "its_most_stretched_bond": "Ru–C, by 114%", "bader_charge_of_the_bound_molecule_e": -0.38, "binding_energy_eV": {"r²SCAN+rVV10": -3.15, "rev-vdW-DF2": -2.7, "optB88-vdW": -2.62, "spread": "0.53 eV (17%)"}, "vibrations": "calculated", "desorption": {"log10_prefactor_per_second_at_250_C": 18.1, "log10_rate_constant_per_second": {"r²SCAN+rVV10": [-20.3, -13.0, -8.0], "rev-vdW-DF2": [-15.0, -8.6, -4.3], "optB88-vdW": [-14.0, -7.9, -3.7], "spread": [6.3, 5.1, 4.3]}}}, "fastest_reaction_by_r²SCAN+rVV10_at_250_C": {"equation": "Ru(EtCp)₂ → C₁₄H₁₇Ru* + H*, by C–H scission", "doubts": ["Its top is the highest structure on the lowest way through all that DFT's search calculated, and may be no true saddle.", "Some of these results are doubtful; see the notes after them."], "sort": "scission of one of its C–H bonds", "lengths_at_its_top_Å": {"C–H, parting": 1.44}, "bader_charge_of_the_gas's_atoms_at_its_end_e": -0.59, "reaction_energy_eV": {"r²SCAN+rVV10": -3.94, "rev-vdW-DF2": -3.44, "optB88-vdW": -3.31, "spread": "0.63 eV (16%)"}, "vibrations": "calculated", "log10_prefactor_per_second_at_250_C": 13.0, "notes_on_the_results": {"doubts": ["An approximate top stands in for its transition state, so its rate is rough.", "On its path the molecule comes near its periodic image, so the values include that contact."]}}, "other_reactions": [{"equation": "Ru(EtCp)₂ → Ru(EtCp)* + EtCp*", "no_result": "DFT followed it, but its top, its product or its rate was unsound, so its values are left out. As calculated it wasn't clearly faster than those that are given, though it might be."}], "notes_on_the_results": {"doubts": ["The bound molecule comes within 2.3 Å of its periodic image, so its energy includes that contact.", "The bound molecule has a bond far longer than in the gas (Ru–C, by 114%), so it's only loosely called whole. Its binding, and the barriers that count from it, are those of a molecule that has already opened or partly come apart."]}}, "Al₂O₃": {"cell": "1.11 nm², 111 atoms before the gas, 1×1 k-points and 540 eV", "doubts": ["Some of these results are doubtful; see the notes after them."], "whole_molecule": {"held_by": "no bond or hydrogen bond, going by distances", "shortest_distances_Å": {"its Ru to the face's H": 2.82}, "bader_charge_of_the_bound_molecule_e": 0.03, "binding_energy_eV": {"r²SCAN+rVV10": -1.15, "rev-vdW-DF2": -0.99, "optB88-vdW": -1.34, "HSE06-D3(BJ)": -1.28, "ωB97M-V": -1.24, "spread": "0.35 eV (30%)"}, "vibrations": "calculated", "desorption": {"log10_prefactor_per_second_at_250_C": 17.8, "log10_rate_constant_per_second": {"r²SCAN+rVV10": [5.5, 7.8, 9.4], "rev-vdW-DF2": [7.3, 9.4, 10.7], "optB88-vdW": [3.2, 6.0, 7.9], "HSE06-D3(BJ)": [3.9, 6.6, 8.4], "ωB97M-V": [4.3, 6.9, 8.7], "spread": [4.1, 3.4, 2.8]}}}, "fastest_reaction_by_r²SCAN+rVV10_at_250_C": {"equation": "O–H* + Ru(EtCp)₂ → O–Ru(EtCp)* + EtCpH", "sort": "exchange of its EtCp with the face's O–H", "lengths_at_its_top_Å": {"O–H, parting": 1.93, "H–C, forming": 1.12, "Ru–O, forming": 3.01}, "reaction_energy_with_the_by_product_in_the_gas_eV": {"r²SCAN+rVV10": 1.49, "rev-vdW-DF2": 1.57, "optB88-vdW": 1.25, "HSE06-D3(BJ)": 1.44, "ωB97M-V": 1.45, "spread": "0.32 eV (21%)"}, "desorption_barrier_of_the_by_product_eV": {"r²SCAN+rVV10": 1.17, "rev-vdW-DF2": 1.15, "optB88-vdW": 1.24, "HSE06-D3(BJ)": 0.94, "ωB97M-V": 0.93, "spread": "0.31 eV (26%)"}, "vibrations": "calculated", "log10_prefactor_per_second_at_250_C": 11.4}, "notes_on_the_results": {"doubts": ["One of the face's protons moved to, or well towards, another atom under the bound molecule. The binding includes that, and no barrier to it was searched for."]}}}, "inhibitor_on_the_clean_surfaces": {"Ru(0001)": {"cell": "1.01 nm², 64 atoms before the gas, 3×3 k-points and 510 eV", "whole_molecule": {"held_by": "1 bond between its N and the face's Ru", "shortest_distances_Å": {"its N to the face's Ru": 2.35}, "its_most_stretched_bond": "Si–N, by 5%", "bader_charge_of_the_bound_molecule_e": 0.03, "binding_energy_eV": {"r²SCAN+rVV10": -1.45, "rev-vdW-DF2": -1.1, "optB88-vdW": -1.15, "spread": "0.35 eV (24%)"}, "vibrations": "calculated", "desorption": {"log10_prefactor_per_second_at_250_C": 18.7, "log10_rate_constant_per_second": {"r²SCAN+rVV10": [1.7, 5.0, 7.2], "rev-vdW-DF2": [5.9, 8.4, 10.0], "optB88-vdW": [5.3, 7.9, 9.6], "spread": [4.2, 3.4, 2.8]}}}, "fastest_reaction_by_r²SCAN+rVV10_at_250_C": {"equation": "SiMe₃(NMe₂) → C₅H₁₄NSi* + H*, by C–H scission", "doubts": ["Some of these results are doubtful; see the notes after them."], "sort": "scission of one of its C–H bonds", "lengths_at_its_top_Å": {"C–H, parting": 1.45}, "bader_charge_of_the_gas's_atoms_at_its_end_e": -0.6, "reaction_energy_eV": {"r²SCAN+rVV10": -2.25, "rev-vdW-DF2": -1.81, "optB88-vdW": -1.68, "spread": "0.57 eV (25%)"}, "vibrations": "calculated", "log10_prefactor_per_second_at_250_C": 12.0, "notes_on_the_results": {"doubts": ["Its reaction energy is that of a lower form of the product, to which no way was calculated."]}}, "other_reactions": [{"equation": "SiMe₃(NMe₂) → SiMe₃* + NMe₂*", "doubts": ["Some of these results are doubtful; see the notes after them."], "r²SCAN+rVV10": {"reaction_energy_eV": -2.14}, "notes_on_the_results": {"doubts": ["No path was found.", "On its path the molecule comes near its periodic image, so the values include that contact.", "Its reaction energy is that of a lower form of the product, to which no way was calculated."]}}]}, "Al₂O₃": {"cell": "1.11 nm², 111 atoms before the gas, 1×1 k-points and 540 eV", "whole_molecule": {"held_by": "1 bond between its N and the face's Al", "shortest_distances_Å": {"its N to the face's Al": 2.11}, "its_most_stretched_bond": "Si–N, by 6%", "bader_charge_of_the_bound_molecule_e": 0.01, "binding_energy_eV": {"r²SCAN+rVV10": -1.18, "rev-vdW-DF2": -1.04, "optB88-vdW": -1.27, "HSE06-D3(BJ)": -1.15, "ωB97M-V": -1.3, "spread": "0.26 eV (22%)"}, "vibrations": "calculated", "desorption": {"log10_prefactor_per_second_at_250_C": 20.1, "log10_rate_constant_per_second": {"r²SCAN+rVV10": [7.9, 10.2, 11.8], "rev-vdW-DF2": [9.6, 11.6, 12.9], "optB88-vdW": [6.8, 9.4, 11.1], "HSE06-D3(BJ)": [8.2, 10.5, 12.0], "ωB97M-V": [6.4, 9.1, 10.8], "spread": [3.2, 2.5, 2.1]}}}, "fastest_reaction_by_r²SCAN+rVV10_at_250_C": {"equation": "O–H* + SiMe₃(NMe₂) → O–SiMe₃* + HNMe₂", "doubts": ["Some of these results are doubtful; see the notes after them."], "sort": "exchange of its NMe₂ with the face's O–H", "lengths_at_its_top_Å": {"O–H, parting": 1.99, "H–N, forming": 1.04, "Si–O, forming": 2.71}, "reaction_energy_with_the_by_product_in_the_gas_eV": {"r²SCAN+rVV10": -1.04, "rev-vdW-DF2": -0.95, "optB88-vdW": -1.1, "HSE06-D3(BJ)": -1.12, "ωB97M-V": -1.07, "spread": "0.17 eV (16%)"}, "desorption_barrier_of_the_by_product_eV": {"r²SCAN+rVV10": 0.86, "rev-vdW-DF2": 0.82, "optB88-vdW": 0.94, "HSE06-D3(BJ)": 0.86, "ωB97M-V": 0.81, "spread": "0.13 eV (15%)"}, "vibrations": "calculated", "log10_prefactor_per_second_at_250_C": 13.1, "notes_on_the_results": {"doubts": ["Its saddle is very loose, or another motion's."]}}, "other_reactions": [{"equation": "SiMe₃(NMe₂) → SiMe₃* + NMe₂*", "r²SCAN+rVV10": {"reaction_energy_eV": 0.02}, "notes_on_the_results": {"doubts": ["At 250 °C its product mostly falls back."]}}]}}, "inhibitor_layers": {"Ru(0001)": {"form": "a layer of SiC₅H₁₄N from SiMe₃(NMe₂), held by C–Ru and N–Ru bonds (SiMe₃(NMe₂) → SiC₅H₁₄N* + ½ H₂)", "molecules_in_the_cell": 3, "molecules_per_nm2": 1.9, "height_Å": 5.4, "bonds_to_the_face": {"C–Ru": {"for_each_molecule": 3.0, "mean_Å": 2.33}, "N–Ru": {"for_each_molecule": 1.0, "mean_Å": 2.34}}, "share_of_the_face_hidden_from_above": 0.8, "widest_opening_from_above_Å": 1.8, "widest_opening_with_one_missing_Å": 7.6, "energy_of_adding_the_first_eV": {"r²SCAN+rVV10": -1.65, "rev-vdW-DF2": -1.35, "optB88-vdW": -1.29, "spread": "0.36 eV (22%)"}, "loss_by_heat": {"equation": "C₅H₁₄NSi* → CH₂* + C₄H₁₂NSi*", "doubts": ["Only the scission of one of each molecule's Si–C bonds was searched. Its other bonds may part far sooner.", "Some of these results are doubtful; see the notes after them."], "reaction_energy_eV": {"r²SCAN+rVV10": -0.73, "rev-vdW-DF2": -0.68, "optB88-vdW": -0.59, "spread": "0.14 eV (19%)"}, "vibrations": "calculated and estimated", "log10_rate_of_crossing_its_top_per_molecule_per_second": {"r²SCAN+rVV10": [10.1, 10.6, 11.0], "rev-vdW-DF2": [10.3, 10.8, 11.1], "optB88-vdW": [9.4, 10.1, 10.5], "spread": [0.9, 0.7, 0.6]}, "notes_on_the_results": {"doubts": ["By r²SCAN+rVV10 at 250 °C its product mostly falls back, so its rate of crossing is an upper limit on its decomposing by this path.", "Another proposed path, which might be lower, came to nothing in DFT.", "In C₅H₁₄NSi* → CH₂* + C₄H₁₂NSi* nothing was followed to the gas. Its products were reached by no joined path, and may still lie far above their lowest places. So the molecule may decompose nearly as fast as it crosses that top.", "Its reaction energy is that of a lower form of the product, to which no way was calculated."]}}, "loss_by_H₂": {"equation": "C₅H₁₄NSi* + H₂ → SiMe₃(NMe₂) + H*", "doubts": ["Some of these results are doubtful; see the notes after them."], "reaction_energy_with_the_by_product_in_the_gas_eV": {"r²SCAN+rVV10": 0.61, "rev-vdW-DF2": 0.45, "optB88-vdW": 0.54, "spread": "0.16 eV (26%)"}, "vibrations": "calculated", "log10_rate_per_molecule_per_second": {"r²SCAN+rVV10": [-1.6, 2.5, 4.5], "rev-vdW-DF2": [1.6, 3.6, 3.9], "optB88-vdW": [2.0, 3.4, 3.5], "spread": [3.6, 1.1, 1.0]}, "notes_on_the_results": {"doubts": ["Its path passes through a minimum at -1.14 eV in r²SCAN+rVV10, and its rate includes the wait there, with another state's vibrations standing in for that minimum's.", "This is of H₂'s binding. The face has rearranged under the bound molecule, in that 2 of its Ru–C and 1 of its Ru–H bonds parted. The binding includes that, and no barrier to it was searched for.", "This is of H₂'s binding. The bound molecule has a bond far longer than in the gas (H–H, by 31%), so it's only loosely called whole.", "The layer is crowded, in that its weakest molecule gains 0.4 eV less than a lone one in r²SCAN+rVV10. Any one molecule's loss can relieve that, so a fast loss may only thin the layer."]}}}, "Al₂O₃": {"form": "a layer of SiC₃H₉ from SiMe₃(NMe₂), held by Si–O bonds, in place of some of the face's H (SiMe₃(NMe₂) + H* → SiC₃H₉* + C₂H₇N)", "molecules_in_the_cell": 3, "molecules_per_nm2": 2.7, "height_Å": 3.8, "bonds_to_the_face": {"Si–O": {"for_each_molecule": 1.0, "mean_Å": 1.63}}, "share_of_the_face_hidden_from_above": 0.8, "widest_opening_from_above_Å": 3.7, "widest_opening_with_one_missing_Å": 4.5, "face's_protons_left_in_the_cell": {"O–H": 5}, "energy_of_adding_the_first_eV": {"r²SCAN+rVV10": -1.11, "rev-vdW-DF2": -0.98, "optB88-vdW": -1.13, "HSE06-D3(BJ)": -1.21, "ωB97M-V": -1.12, "spread": "0.23 eV (21%)"}, "loss_by_heat": {"equation": "C₃H₉OSi* + H* → C₃H₁₀OSi", "note": "In r²SCAN+rVV10 its top is crossed far faster than this, and the rate is set by the escape of what leaves.", "reaction_energy_with_the_by_product_adsorbed_eV": {"r²SCAN+rVV10": 0.43, "rev-vdW-DF2": 0.39, "optB88-vdW": 0.38, "HSE06-D3(BJ)": 0.45, "ωB97M-V": 0.38, "spread": "0.07 eV (16%)"}, "reaction_energy_with_the_by_product_in_the_gas_eV": {"r²SCAN+rVV10": 1.61, "rev-vdW-DF2": 1.56, "optB88-vdW": 1.82, "HSE06-D3(BJ)": 1.65, "ωB97M-V": 1.65, "spread": "0.26 eV (16%)"}, "vibrations": "calculated", "log10_rate_per_molecule_per_second": {"r²SCAN+rVV10": [0.8, 4.3, 6.6], "rev-vdW-DF2": [1.3, 4.7, 7.0], "optB88-vdW": [-1.7, 2.3, 5.0], "HSE06-D3(BJ)": [0.3, 3.9, 6.3], "ωB97M-V": [0.2, 3.8, 6.3], "spread": [3.0, 2.4, 2.0]}}, "loss_by_H₂": {"equation": "C₃H₉OSi* + H₂ → C₃H₁₀OSi + H*", "reaction_energy_with_the_by_product_in_the_gas_eV": {"r²SCAN+rVV10": 2.01, "rev-vdW-DF2": 1.84, "optB88-vdW": 2.13, "HSE06-D3(BJ)": 1.99, "ωB97M-V": 2.03, "spread": "0.29 eV (14%)"}, "vibrations": "calculated", "log10_rate_per_molecule_per_second": {"r²SCAN+rVV10": [-19.6, -15.1, -12.1], "rev-vdW-DF2": [-19.2, -14.9, -11.9], "optB88-vdW": [-20.4, -15.8, -12.7], "HSE06-D3(BJ)": [-19.1, -14.8, -11.8], "ωB97M-V": [-21.3, -16.5, -13.3], "spread": [2.2, 1.7, 1.5]}}}}, "precursor_on_a_full_layer": {"Ru(0001)": {"note": "These take the layer as given, though r²SCAN+rVV10 doesn't show it to stay at 150 or 250 or 350 °C.", "cell": "1.57 nm², with 163 atoms in the slab and its layer, 2×2 k-points and a cutoff of 510 eV", "not_searched": ["The clean face's reaction Ru(EtCp)₂ → Ru(EtCp)* + EtCp* wasn't searched here."], "whole_molecule": {"held_by": "no bond or hydrogen bond, going by distances", "shortest_distances_Å": {"its H to an inhibitor's H": 2.06}, "height_of_its_Ru_above_the_undisturbed_layer's_highest_heavy_atom_Å": 2.9, "bader_charge_of_the_bound_molecule_e": -0.01, "binding_energy_eV": {"r²SCAN+rVV10": -0.63, "rev-vdW-DF2": -0.56, "optB88-vdW": -0.82, "spread": "0.26 eV (41%)"}, "vibrations": "estimated", "desorption": {"log10_rate_constant_per_second": {"r²SCAN+rVV10": [12.0, "at once", "at once"], "rev-vdW-DF2": [12.8, "at once", "at once"], "optB88-vdW": [9.8, 11.4, 12.5], "spread": [3.0, null, null]}}}, "fastest_reaction_by_r²SCAN+rVV10_at_250_C": {"equation": "Ru(EtCp)₂ → C₁₄H₁₇Ru* + H*, by C–H scission", "doubts": ["Some of these results are doubtful; see the notes after them."], "sort": "scission of one of its C–H bonds", "lengths_at_its_top_Å": {"C–H, parting": 1.51}, "reaction_energy_eV": {"r²SCAN+rVV10": -0.47, "rev-vdW-DF2": -0.14, "optB88-vdW": -0.47, "spread": "0.33 eV (70%)"}, "vibrations": "estimated", "log10_prefactor_per_second_at_250_C": 12.6, "notes_on_the_results": {"doubts": ["By r²SCAN+rVV10 at 250 °C its H could return within a second, so its rate holds only if that H is carried off.", "The search moved inhibitors by up to 2.6 Å across the face, and the energies include that. No barrier to those moves was calculated, so the layer may block more than this shows."]}}}, "Al₂O₃": {"note": "These take the layer as given, though r²SCAN+rVV10 doesn't show it to stay at 150 or 250 or 350 °C.", "cell": "1.11 nm², with 147 atoms in the slab and its layer, 1×1 k-points and a cutoff of 540 eV", "whole_molecule": {"held_by": "no bond or hydrogen bond, going by distances", "shortest_distances_Å": {"its H to the face's H": 1.99}, "height_of_its_Ru_above_the_undisturbed_layer's_highest_heavy_atom_Å": 2.8, "bader_charge_of_the_bound_molecule_e": 0.0, "binding_energy_eV": {"r²SCAN+rVV10": -0.76, "rev-vdW-DF2": -0.71, "optB88-vdW": -1.05, "HSE06-D3(BJ)": -0.85, "ωB97M-V": -0.88, "spread": "0.34 eV (45%)"}, "vibrations": "estimated", "desorption": {"log10_prefactor_per_second_at_250_C": 18.2, "log10_rate_constant_per_second": {"r²SCAN+rVV10": [10.5, 12.0, 13.0], "rev-vdW-DF2": [11.1, 12.5, "at once"], "optB88-vdW": [7.0, 9.2, 10.6], "HSE06-D3(BJ)": [9.4, 11.1, 12.2], "ωB97M-V": [9.1, 10.9, 12.0], "spread": [4.1, 3.3, null]}}}}}, "precursor_on_a_layer_with_one_molecule_missing": {"Ru(0001)": {"note": "These take the layer as given, though r²SCAN+rVV10 doesn't show it to stay at 150 or 250 or 350 °C.", "cell": "1.57 nm², with 142 atoms in the slab and its layer, 2×2 k-points and a cutoff of 510 eV", "not_searched": ["No further reaction was searched, since in the learned potential the precursor reacts freely with the face itself."], "whole_molecule": {"held_by": "bonding of its Ru to the face's Ru, bonding of its H to the face's Ru and bonding of its C to the face's Ru", "shortest_distances_Å": {"its H to the face's Ru": 1.79, "its Ru to the face's Ru": 2.47}, "height_of_its_Ru_above_the_undisturbed_layer's_highest_heavy_atom_Å": -2.6, "bader_charge_of_the_bound_molecule_e": -0.33, "binding_energy_eV": {"r²SCAN+rVV10": -0.91, "rev-vdW-DF2": -0.58, "optB88-vdW": -0.83, "spread": "0.33 eV (36%)"}, "vibrations": "estimated", "desorption": {"log10_prefactor_per_second_at_250_C": 18.0, "log10_rate_constant_per_second": {"r²SCAN+rVV10": [6.7, 8.9, 10.3], "rev-vdW-DF2": [10.6, 12.0, 13.0], "optB88-vdW": [7.6, 9.6, 10.9], "spread": [3.9, 3.1, 2.7]}}}, "fastest_reaction_by_r²SCAN+rVV10_at_250_C": {"equation": "Ru(EtCp)₂ → C₁₄H₁₇Ru* + H*, by C–H scission", "doubts": ["Some of these results are doubtful; see the notes after them."], "sort": "scission of one of its C–H bonds", "lengths_at_its_top_Å": {"C–H, parting": 1.4}, "reaction_energy_eV": {"r²SCAN+rVV10": -1.36, "rev-vdW-DF2": -0.99, "optB88-vdW": -1.31, "spread": "0.37 eV (27%)"}, "vibrations": "estimated", "notes_on_the_results": {"doubts": ["By r²SCAN+rVV10 at 250 °C its H could return within a second, so its rate holds only if that H is carried off.", "Its saddle wasn't followed down to the reactants and the products."]}}}, "Al₂O₃": {"note": "These take the layer as given, though r²SCAN+rVV10 doesn't show it to stay at 150 or 250 or 350 °C.", "cell": "1.11 nm², with 135 atoms in the slab and its layer, 1×1 k-points and a cutoff of 540 eV", "whole_molecule": {"held_by": "no bond or hydrogen bond, going by distances", "shortest_distances_Å": {"its H to the face's Al": 2.68}, "height_of_its_Ru_above_the_undisturbed_layer's_highest_heavy_atom_Å": 0.0, "bader_charge_of_the_bound_molecule_e": 0.01, "binding_energy_eV": {"r²SCAN+rVV10": -0.92, "rev-vdW-DF2": -0.84, "optB88-vdW": -1.22, "HSE06-D3(BJ)": -1.05, "ωB97M-V": -1.07, "spread": "0.38 eV (41%)"}, "vibrations": "estimated", "desorption": {"log10_prefactor_per_second_at_250_C": 18.2, "log10_rate_constant_per_second": {"r²SCAN+rVV10": [8.6, 10.4, 11.7], "rev-vdW-DF2": [9.6, 11.3, 12.4], "optB88-vdW": [5.1, 7.6, 9.3], "HSE06-D3(BJ)": [7.0, 9.2, 10.6], "ωB97M-V": [6.8, 9.0, 10.5], "spread": [4.5, 3.7, 3.1]}}}, "fastest_reaction_by_r²SCAN+rVV10_at_250_C": {"equation": "O–H* + Ru(EtCp)₂ → O–Ru(EtCp)* + EtCpH", "doubts": ["Some of these results are doubtful; see the notes after them."], "sort": "exchange of its EtCp with the face's O–H", "lengths_at_its_top_Å": {"O–H, parting": 1.38, "H–C, forming": 1.25, "Ru–O, forming": 2.12}, "reaction_energy_with_the_by_product_in_the_gas_eV": {"r²SCAN+rVV10": 2.04, "rev-vdW-DF2": 1.91, "optB88-vdW": 1.59, "HSE06-D3(BJ)": 2.08, "ωB97M-V": 2.22, "spread": "0.63 eV (31%)"}, "desorption_barrier_of_the_by_product_eV": {"r²SCAN+rVV10": 1.42, "rev-vdW-DF2": 1.15, "optB88-vdW": 1.35, "HSE06-D3(BJ)": 1.28, "ωB97M-V": 1.52, "spread": "0.37 eV (26%)"}, "vibrations": "estimated", "log10_prefactor_per_second_at_250_C": 12.0, "notes_on_the_results": {"doubts": ["Its saddle wasn't followed down to the reactants and the products.", "Other bonds changed too, or an inhibitor was pushed up, and the energies include that."]}}, "other_reactions": [{"equation": "O–[C₃H₉Si]* + Ru(EtCp)₂ → O–Ru(EtCp)* + [C₃H₉Si]EtCp, where the inhibitor's group is in square brackets", "r²SCAN+rVV10": {"reaction_energy_with_the_by_product_in_the_gas_eV": 3.58}}]}}, "comparison": {"about": "These are calculated steps on ideal slabs, and no forecast of whether or where a film grows, even where the methods agree. A rule that we built on such steps called 22 of 50 published cases of selective deposition rightly (44%), where always saying “no selectivity” gets 25. What follows comes from the same states as the rates above. The precursor's uptake is how often an empty site gains it for at least a second. Where the bound molecule stays that long, every collision is assumed to count, less any that a calculated saddle before that state turns back. Otherwise it's the collisions times the chance of its likeliest reaction that leaves its central atom there. It has a range where a product can fall back or carry that atom off, or where the whole molecule, if it ignored its neighbours, would fill most sites but leaves within a second, as the further step that uses that state up takes a second or no time. Where r²SCAN+rVV10 has a by-product leave within that second, its calculated exit is the further step, and gives no range. By our own criterion the inhibitor stays where a lone molecule takes the layer's form within 100 s at 100 Pa, and then can't return to the gas within a second. A form that loses an H to a metal, or an acidic one to a bare metallic nitride's N or a metal's adsorbed O (whose hop to the metal is assumed), stays instead unless it's over 0.2 eV uphill in free energy, with that H adsorbed or gone as H₂ at 0.1 Pa, and always where we lack the H's energy. The layer is then taken to be complete, unless heat removes one of its molecules, or takes one over the top of a scission on a metal (other than a β hydrogen's), within a second, which may only thin it, and the precursor then has no rate. Nor has it where a form that wouldn't last crosses such a top, or loses one of two fragments other than H, sooner than it returns to the gas. Otherwise, where no form stays the surface is taken to be clean, though a few molecules may still break there, and where only another form does, whose layer wasn't calculated, the precursor has no rate. A layer is full by our own cut-off on what a further molecule gains, and a missing molecule's site is as it was before the inhibitor came. Further bonds, cross-links and reactions of a molecule's leftover ligands are left out, and only a few sorts of loss were searched. A form that has given off a by-product is assumed not to return, though on a hydroxylated oxide it might, by taking a neighbouring OH's proton.", "the_inhibitor's_fate": {"Ru(0001)": {"note": "These leave out a possible way of decomposing, which wasn't searched.", "r²SCAN+rVV10": ["thins or decomposes", "thins or decomposes", "thins or decomposes"], "rev-vdW-DF2": ["thins or decomposes", "thins or decomposes", "thins or decomposes"], "optB88-vdW": ["thins or decomposes", "thins or decomposes", "thins or decomposes"]}, "Al₂O₃": {"r²SCAN+rVV10": ["thins or decomposes", "thins or decomposes", "thins or decomposes"], "rev-vdW-DF2": ["thins or decomposes", "thins or decomposes", "thins or decomposes"], "optB88-vdW": ["stays", "thins or decomposes", "thins or decomposes"], "HSE06-D3(BJ)": ["thins or decomposes", "thins or decomposes", "thins or decomposes"], "ωB97M-V": ["thins or decomposes", "thins or decomposes", "thins or decomposes"]}}, "log10_of_the_precursor's_uptake_on_Ru(0001)_over_that_on_Al₂O₃": {"without the inhibitor": {"r²SCAN+rVV10": [17.6, 15.4, 13.9], "rev-vdW-DF2": [18.5, 16.1, 14.5], "optB88-vdW": ["0.0 to 14.1", 12.2, 11.2], "spread": [18.5, 3.9, 3.3]}}, "at_250_C": {"the inhibitor": "By r²SCAN+rVV10, on Ru(0001) the inhibitor thins or decomposes, and on Al₂O₃ it thins or decomposes. On Ru(0001) heat breaks up a better-held molecule of the layer in very roughly 10^-11 s (C₅H₁₄NSi* → CH₂* + C₄H₁₂NSi*, -0.7 eV), though its fragments may rejoin. What that leaves can differ from the calculated gap. On Ru(0001) H₂ removes a better-held molecule of the layer in about 10^-3 s (C₅H₁₄NSi* + H₂ → SiMe₃(NMe₂) + H*, +0.6 eV), which may only thin it, as it's crowded. What that leaves can differ from the calculated gap. On Al₂O₃ heat removes a better-held molecule of the layer in about 10^-4 s (C₃H₉OSi* + H* → C₃H₁₀OSi, +1.6 eV). What that leaves can differ from the calculated gap.", "without the inhibitor": "By r²SCAN+rVV10, on Ru(0001) the precursor binds by 3.2 eV and stays, and is assumed to be taken up at every collision, which is an upper limit, as any barrier on its way in is left out. On Ru(0001) its bound state already has a bond far longer than in the gas, and so is partly reacted. On Al₂O₃ the precursor is taken up by reacting (O–H* + Ru(EtCp)₂ → O–Ru(EtCp)* + EtCpH), at under 10^-10 s⁻¹. Its calculated uptake is at least tenfold faster on Ru(0001) by all 3 methods."}}, "run_times": {"about": "Measured hours of all the calculations that this pair draws on, most of which other records share. A card is a GPU.", "programs": ["dft", "dft", "PET-MAD-S 1.6.0", "simple-dftd3 1.7"], "r²SCAN+rVV10": {"core_hours": 2123.91, "card_hours": 0.26}, "rev-vdW-DF2": {"core_hours": 177.79}, "optB88-vdW": {"core_hours": 172.7}, "HSE06-D3(BJ)": {"core_hours": 6.12, "card_hours": 0.22}, "ωB97M-V": {"core_hours": 13.99, "card_hours": 0.43}, "searches, and other runs": {"core_hours": 806.79, "card_hours": 0.3}}}